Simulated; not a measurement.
{"material": "Ge₀.₉₆₈₇₅Sn₀.₀₃₁₂₅/AlAs on GaAs(110)", "family": "junctions between semiconductors of different families", "design": {"substrate": "GaAs", "face": "110", "first": "Ge0.96875Sn0.03125", "second": "AlAs"}, "junction": "Ge₀.₉₆₈₇₅Sn₀.₀₃₁₂₅/AlAs on GaAs(110)", "substrate": "GaAs", "face": "110", "method": "VASP. Each layer is strained to the substrate's lattice and relaxed in r²SCAN+rVV10. Its band edges are HSE06's, plus the shift that spin–orbit coupling gives the valence edge in r²SCAN. A superlattice of the two, relaxed in r²SCAN, lines them up. An alloy's conduction edge is the centre of its lowest unfolded valley. Its valence edge comes from the centre of its cell's three top levels, split again by the standard three-band formula, with its parents' calculated splitting under this strain and the cell's own strength of spin–orbit coupling.", "check_against_measurements": {"summary": "Against 14 measured junctions between families, the barrier for holes missed by 0.38 eV on average and by up to 0.75. Ten have germanium or its tin alloy as one side, six of them from one laboratory, and all ten steps came out too large in size. Only two join a III–V to a II–VI, and both came out about 0.2 eV too small. The other two, with silicon and copper chloride, came out 0.6 eV too small, and silicon-rich layers were left out of these rules after that was seen. Ten were measured on (001), where the offset depends on the interface's make-up, and all were calculated on (110). Barriers for electrons missed by 0.34 on average, their changes were no better than predicting none, and the gaps weren't scored.", "properties": {"barrier for holes": {"bar": "missed, with values 0.38 eV off on average against a bar of 0.34, though its error in a change is 0.17 where predicting no change has 0.49", "least_change_taken_as_resolved": "0.65 eV"}}, "failed": {"barrier for electrons": "an error in a change of 0.34 eV, against a bar of 0.17 and 0.33 for predicting no change"}}, "limits": "The atoms are at rest and the interfaces abrupt. Each layer is taken as coherent and uniform, whether or not it could be grown so. This method's gaps are mostly too small, by up to about 0.3 eV in cubic III–V compounds, 0.5 in cubic II–VI ones and 0.9 in ZnO, so it can close a narrow gap that is really open. Real interfaces between families mix and dope each other, which is left out. Against the centre of the top levels in cells of 256 atoms, in r²SCAN without spin–orbit coupling, an alloy's valence edge was mostly within 0.04 eV, but up to 0.12 too low in alloys of very unlike anions, whose highest, partly localised level lay up to 0.18 above it. The small cell also mixes the valleys, so the conduction edge can lie 0.3 eV above the cell's lowest level, and is then uncertain by about 0.1.", "definition": "A barrier is the step in energy that a carrier meets in passing from the first layer into the second, as the mean of the superlattice's two interfaces. For electrons it is the second layer's conduction edge less the first's, and for holes the first layer's valence edge less the second's.", "barriers_eV": {"HSE06": {"electrons": 0.057, "holes": 1.33}, "HSE06 with spin–orbit coupling": {"electrons": 0.057, "holes": 1.333}}, "alignment_as_calculated": "of type I, with both carriers in the first layer, though its smaller barrier is near enough to zero for the method's error to change the type", "first_layer": {"material": "Ge0.96875Sn0.03125", "cell": "one special quasirandom structure of 32 atoms", "unstrained_a_by_Vegards_law_A": 5.678, "mean_strain_in_plane_percent": -0.48, "strain_along_growth_axis_percent": 0.33, "mean_tensile_stress_in_plane_GPa": -0.9, "mean_bond_lengths_A": {"Ge–Ge": 2.446, "Ge–Sn": 2.568}, "band_gap_eV": {"HSE06": 0.676, "HSE06 with spin–orbit coupling": 0.579}, "HSE06_valleys_above_conduction_edge_eV": {"L": [0.09, 0.09, 0.0, 0.0], "Γ": [0.05], "Δ": [0.32, 0.32, 0.27], "X": [0.48, 0.48, 0.4]}, "splitting_of_top_two_valence_bands_from_its_parents_under_this_strain_eV": 0.04, "small_cells_own_highest_level_above_the_valence_edge_eV": 0.0, "structure_before_relaxing": {"cell_A": [[7.992, 0.0, 0.0], [0.0, 11.302, 0.0], [0.0, 0.0, 8.053]], "symbols": ["Ge", "Ge", "Ge", "Ge", "Ge", "Ge", "Ge", "Ge", "Ge", "Ge", "Ge", "Ge", "Ge", "Ge", "Ge", "Ge", "Ge", "Ge", "Ge", "Ge", "Ge", "Ge", "Ge", "Ge", "Ge", "Ge", "Ge", "Ge", "Ge", "Sn", "Ge", "Ge"], "positions_A": [[0.0, 0.0, 1.007], [0.0, 1.413, 3.02], [1.998, 2.826, 3.02], [1.998, 4.238, 1.007], [0.0, 0.0, 5.033], [0.0, 1.413, 7.046], [1.998, 2.826, 7.046], [1.998, 4.238, 5.033], [0.0, 5.651, 1.007], [0.0, 7.064, 3.02], [1.998, 8.476, 3.02], [1.998, 9.889, 1.007], [0.0, 5.651, 5.033], [0.0, 7.064, 7.046], [1.998, 8.476, 7.046], [1.998, 9.889, 5.033], [3.996, 0.0, 1.007], [3.996, 1.413, 3.02], [5.994, 2.826, 3.02], [5.994, 4.238, 1.007], [3.996, 0.0, 5.033], [3.996, 1.413, 7.046], [5.994, 2.826, 7.046], [5.994, 4.238, 5.033], [3.996, 5.651, 1.007], [3.996, 7.064, 3.02], [5.994, 8.476, 3.02], [5.994, 9.889, 1.007], [3.996, 5.651, 5.033], [3.996, 7.064, 7.046], [5.994, 8.476, 7.046], [5.994, 9.889, 5.033]]}, "structure_after_relaxing": {"cell_A": [[7.992, 0.0, 0.0], [0.0, 11.302, 0.0], [0.0, 0.0, 8.057]], "symbols": ["Ge", "Ge", "Ge", "Ge", "Ge", "Ge", "Ge", "Ge", "Ge", "Ge", "Ge", "Ge", "Ge", "Ge", "Ge", "Ge", "Ge", "Ge", "Ge", "Ge", "Ge", "Ge", "Ge", "Ge", "Ge", "Ge", "Ge", "Ge", "Ge", "Sn", "Ge", "Ge"], "positions_A": [[-0.0, 0.027, 1.023], [0.0, 1.409, 3.021], [1.981, 2.805, 3.021], [1.982, 4.212, 1.023], [0.0, 0.026, 5.019], [0.0, 1.411, 7.049], [1.998, 2.828, 7.049], [1.982, 4.212, 5.019], [0.0, 5.657, 1.008], [-0.0, 7.061, 3.021], [1.997, 8.477, 3.021], [1.982, 9.91, 1.022], [-0.0, 5.657, 5.035], [-0.0, 7.07, 7.049], [1.914, 8.557, 7.049], [1.982, 9.91, 5.02], [3.996, 0.004, 1.007], [3.996, 1.409, 3.021], [6.011, 2.805, 3.021], [6.01, 4.212, 1.023], [3.996, 0.004, 5.035], [3.996, 1.41, 7.049], [5.994, 2.828, 7.049], [6.01, 4.212, 5.019], [3.996, 5.577, 1.093], [3.996, 7.053, 3.021], [5.995, 8.477, 3.021], [6.01, 9.91, 1.022], [3.996, 5.577, 4.949], [3.996, 7.058, 7.049], [6.078, 8.557, 7.049], [6.01, 9.91, 5.02]]}}, "second_layer": {"material": "AlAs", "cell": "four atoms", "unstrained_a_by_Vegards_law_A": 5.665, "mean_strain_in_plane_percent": -0.25, "strain_along_growth_axis_percent": 0.19, "mean_tensile_stress_in_plane_GPa": -0.4, "mean_bond_lengths_A": {"Al–As": 2.451}, "band_gap_eV": {"HSE06": 2.063, "HSE06 with spin–orbit coupling": 1.969}, "HSE06_valleys_above_conduction_edge_eV": {"X": [0.01, 0.01, -0.0], "Δ": [0.16, 0.16, 0.15], "L": [0.86, 0.86, 0.82, 0.82], "Γ": [0.85]}, "r2SCAN_splitting_of_top_two_valence_bands_eV": 0.02, "structure_before_relaxing": {"cell_A": [[3.996, 0.0, 0.0], [0.0, 5.651, 0.0], [0.0, 0.0, 4.012]], "symbols": ["Al", "As", "Al", "As"], "positions_A": [[0.0, 0.0, 1.003], [0.0, 1.413, 3.009], [1.998, 2.826, 3.009], [1.998, 4.238, 1.003]]}, "structure_after_relaxing": {"cell_A": [[3.996, 0.0, 0.0], [0.0, 5.651, 0.0], [0.0, 0.0, 4.013]], "symbols": ["Al", "As", "Al", "As"], "positions_A": [[-0.0, 0.001, 1.003], [0.0, 1.411, 3.01], [1.998, 2.827, 3.01], [1.998, 4.237, 1.003]]}}, "superlattice_before_relaxing": {"cell_A": [[7.992, 0.0, 0.0], [0.0, 11.302, 0.0], [0.0, 0.0, 32.167]], "symbols": ["Ge", "Ge", "Ge", "Ge", "Ge", "Ge", "Ge", "Ge", "Ge", "Ge", "Ge", "Ge", "Ge", "Ge", "Ge", "Ge", "Ge", "Ge", "Ge", "Ge", "Ge", "Ge", "Ge", "Ge", "Ge", "Ge", "Ge", "Ge", "Ge", "Sn", "Ge", "Ge", "Ge", "Ge", "Ge", "Ge", "Ge", "Ge", "Ge", "Ge", "Ge", "Ge", "Ge", "Ge", "Ge", "Ge", "Ge", "Ge", "Ge", "Ge", "Ge", "Ge", "Ge", "Ge", "Ge", "Ge", "Ge", "Ge", "Ge", "Ge", "Ge", "Sn", "Ge", "Ge", "Al", "As", "Al", "As", "Al", "As", "Al", "As", "Al", "As", "Al", "As", "Al", "As", "Al", "As", "Al", "As", "Al", "As", "Al", "As", "Al", "As", "Al", "As", "Al", "As", "Al", "As", "Al", "As", "Al", "As", "Al", "As", "Al", "As", "Al", "As", "Al", "As", "Al", "As", "Al", "As", "Al", "As", "Al", "As", "Al", "As", "Al", "As", "Al", "As", "Al", "As", "Al", "As", "Al", "As", "Al", "As"], "positions_A": [[-0.0, 0.027, 1.023], [-0.0, 1.409, 3.021], [1.981, 2.805, 3.021], [1.982, 4.212, 1.023], [-0.0, 0.026, 5.019], [-0.0, 1.411, 7.049], [1.998, 2.828, 7.049], [1.982, 4.212, 5.019], [-0.0, 5.657, 1.008], [-0.0, 7.061, 3.021], [1.997, 8.477, 3.021], [1.982, 9.91, 1.022], [-0.0, 5.657, 5.035], [-0.0, 7.07, 7.049], [1.914, 8.557, 7.049], [1.982, 9.91, 5.02], [3.996, 0.004, 1.007], [3.996, 1.409, 3.021], [6.011, 2.805, 3.021], [6.01, 4.212, 1.023], [3.996, 0.004, 5.035], [3.996, 1.41, 7.049], [5.994, 2.828, 7.049], [6.01, 4.212, 5.019], [3.996, 5.577, 1.093], [3.996, 7.053, 3.021], [5.995, 8.477, 3.021], [6.01, 9.91, 1.022], [3.996, 5.577, 4.949], [3.996, 7.058, 7.049], [6.078, 8.557, 7.049], [6.01, 9.91, 5.02], [-0.0, 0.027, 9.08], [-0.0, 1.409, 11.078], [1.981, 2.805, 11.078], [1.982, 4.212, 9.08], [-0.0, 0.026, 13.076], [-0.0, 1.411, 15.106], [1.998, 2.828, 15.106], [1.982, 4.212, 13.076], [-0.0, 5.657, 9.064], [-0.0, 7.061, 11.078], [1.997, 8.477, 11.078], [1.982, 9.91, 9.079], [-0.0, 5.657, 13.091], [-0.0, 7.07, 15.106], [1.914, 8.557, 15.106], [1.982, 9.91, 13.077], [3.996, 0.004, 9.064], [3.996, 1.409, 11.078], [6.011, 2.805, 11.078], [6.01, 4.212, 9.08], [3.996, 0.004, 13.092], [3.996, 1.41, 15.106], [5.994, 2.828, 15.106], [6.01, 4.212, 13.076], [3.996, 5.577, 9.15], [3.996, 7.053, 11.078], [5.995, 8.477, 11.078], [6.01, 9.91, 9.079], [3.996, 5.577, 13.006], [3.996, 7.058, 15.106], [6.078, 8.557, 15.106], [6.01, 9.91, 13.077], [0.0, 0.001, 17.116], [0.0, 1.411, 19.123], [1.998, 2.827, 19.123], [1.998, 4.237, 17.116], [0.0, 0.001, 21.13], [0.0, 1.411, 23.137], [1.998, 2.827, 23.137], [1.998, 4.237, 21.13], [0.0, 0.001, 25.143], [0.0, 1.411, 27.15], [1.998, 2.827, 27.15], [1.998, 4.237, 25.143], [0.0, 0.001, 29.157], [0.0, 1.411, 31.163], [1.998, 2.827, 31.163], [1.998, 4.237, 29.157], [0.0, 5.652, 17.116], [0.0, 7.062, 19.123], [1.998, 8.478, 19.123], [1.998, 9.888, 17.116], [0.0, 5.652, 21.13], [0.0, 7.062, 23.137], [1.998, 8.478, 23.137], [1.998, 9.888, 21.13], [0.0, 5.652, 25.143], [0.0, 7.062, 27.15], [1.998, 8.478, 27.15], [1.998, 9.888, 25.143], [0.0, 5.652, 29.157], [0.0, 7.062, 31.163], [1.998, 8.478, 31.163], [1.998, 9.888, 29.157], [3.996, 0.001, 17.116], [3.996, 1.411, 19.123], [5.994, 2.827, 19.123], [5.994, 4.237, 17.116], [3.996, 0.001, 21.13], [3.996, 1.411, 23.137], [5.994, 2.827, 23.137], [5.994, 4.237, 21.13], [3.996, 0.001, 25.143], [3.996, 1.411, 27.15], [5.994, 2.827, 27.15], [5.994, 4.237, 25.143], [3.996, 0.001, 29.157], [3.996, 1.411, 31.163], [5.994, 2.827, 31.163], [5.994, 4.237, 29.157], [3.996, 5.652, 17.116], [3.996, 7.062, 19.123], [5.994, 8.478, 19.123], [5.994, 9.888, 17.116], [3.996, 5.652, 21.13], [3.996, 7.062, 23.137], [5.994, 8.478, 23.137], [5.994, 9.888, 21.13], [3.996, 5.652, 25.143], [3.996, 7.062, 27.15], [5.994, 8.478, 27.15], [5.994, 9.888, 25.143], [3.996, 5.652, 29.157], [3.996, 7.062, 31.163], [5.994, 8.478, 31.163], [5.994, 9.888, 29.157]]}, "superlattice_after_relaxing": {"cell_A": [[7.992, 0.0, 0.0], [0.0, 11.302, 0.0], [0.0, 0.0, 32.167]], "symbols": ["Ge", "Ge", "Ge", "Ge", "Ge", "Ge", "Ge", "Ge", "Ge", "Ge", "Ge", "Ge", "Ge", "Ge", "Ge", "Ge", "Ge", "Ge", "Ge", "Ge", "Ge", "Ge", "Ge", "Ge", "Ge", "Ge", "Ge", "Ge", "Ge", "Sn", "Ge", "Ge", "Ge", "Ge", "Ge", "Ge", "Ge", "Ge", "Ge", "Ge", "Ge", "Ge", "Ge", "Ge", "Ge", "Ge", "Ge", "Ge", "Ge", "Ge", "Ge", "Ge", "Ge", "Ge", "Ge", "Ge", "Ge", "Ge", "Ge", "Ge", "Ge", "Sn", "Ge", "Ge", "Al", "As", "Al", "As", "Al", "As", "Al", "As", "Al", "As", "Al", "As", "Al", "As", "Al", "As", "Al", "As", "Al", "As", "Al", "As", "Al", "As", "Al", "As", "Al", "As", "Al", "As", "Al", "As", "Al", "As", "Al", "As", "Al", "As", "Al", "As", "Al", "As", "Al", "As", "Al", "As", "Al", "As", "Al", "As", "Al", "As", "Al", "As", "Al", "As", "Al", "As", "Al", "As", "Al", "As", "Al", "As"], "positions_A": [[-0.0, 0.002, 1.048], [-0.0, 1.507, 2.974], [1.988, 2.915, 3.005], [2.0, 4.268, 0.973], [-0.0, 0.135, 4.991], [0.0, 1.509, 7.029], [2.0, 2.923, 7.049], [1.979, 4.297, 5.015], [-0.0, 5.675, 1.063], [-0.0, 7.163, 3.017], [1.996, 8.579, 3.033], [2.003, 9.903, 0.978], [0.0, 5.745, 5.021], [0.0, 7.162, 7.034], [1.913, 8.65, 7.046], [1.978, 10.01, 5.024], [3.996, 0.018, 1.068], [3.996, 1.512, 3.016], [6.004, 2.915, 3.005], [5.992, 4.268, 0.973], [3.996, 0.098, 5.025], [3.996, 1.504, 7.037], [5.992, 2.923, 7.049], [6.013, 4.297, 5.015], [3.996, 5.684, 1.03], [3.996, 7.163, 2.973], [5.996, 8.579, 3.033], [5.989, 9.903, 0.978], [3.996, 5.657, 4.89], [3.996, 7.147, 7.0], [6.078, 8.65, 7.046], [6.014, 10.01, 5.024], [0.0, 0.119, 9.056], [0.0, 1.503, 11.053], [1.982, 2.902, 11.076], [1.983, 4.31, 9.077], [0.0, 0.132, 13.056], [0.0, 1.439, 15.126], [1.998, 2.851, 15.042], [1.982, 4.323, 13.07], [0.0, 5.752, 9.048], [0.0, 7.154, 11.058], [1.996, 8.571, 11.077], [1.983, 10.002, 9.076], [0.0, 5.768, 13.076], [0.0, 7.104, 15.134], [1.921, 8.58, 15.049], [1.981, 10.014, 13.071], [3.996, 0.097, 9.048], [3.996, 1.504, 11.058], [6.01, 2.902, 11.076], [6.009, 4.31, 9.077], [3.996, 0.107, 13.07], [3.996, 1.438, 15.123], [5.993, 2.851, 15.042], [6.009, 4.323, 13.07], [3.996, 5.679, 9.12], [3.996, 7.15, 11.055], [5.996, 8.571, 11.077], [6.009, 10.002, 9.076], [3.996, 5.69, 12.994], [3.996, 7.069, 15.167], [6.071, 8.58, 15.049], [6.011, 10.014, 13.071], [0.0, -0.005, 17.133], [0.0, 1.317, 19.188], [1.989, 2.72, 19.149], [1.972, 4.146, 17.151], [0.0, -0.1, 21.17], [-0.0, 1.324, 23.16], [1.997, 2.74, 23.141], [1.999, 4.156, 21.139], [-0.0, -0.085, 25.161], [-0.0, 1.325, 27.163], [1.997, 2.737, 27.142], [1.997, 4.149, 25.143], [-0.0, -0.092, 29.162], [-0.0, 1.353, 31.152], [1.997, 2.782, 31.175], [1.997, 4.145, 29.138], [0.0, 5.615, 17.11], [0.0, 6.975, 19.149], [1.995, 8.387, 19.127], [1.983, 9.864, 17.149], [0.0, 5.567, 21.153], [-0.0, 6.976, 23.156], [1.998, 8.39, 23.145], [2.001, 9.796, 21.136], [-0.0, 5.565, 25.159], [-0.0, 6.977, 27.164], [1.998, 8.391, 27.143], [1.997, 9.804, 25.144], [-0.0, 5.556, 29.164], [-0.0, 7.007, 31.153], [2.0, 8.431, 31.17], [1.998, 9.802, 29.139], [3.996, -0.03, 17.107], [3.996, 1.323, 19.155], [6.003, 2.72, 19.149], [6.02, 4.146, 17.151], [3.996, -0.088, 21.153], [3.996, 1.325, 23.153], [5.995, 2.74, 23.141], [5.992, 4.156, 21.139], [3.996, -0.084, 25.158], [3.996, 1.326, 27.164], [5.995, 2.737, 27.142], [5.994, 4.149, 25.143], [3.996, -0.092, 29.166], [3.996, 1.355, 31.159], [5.994, 2.782, 31.175], [5.995, 4.145, 29.138], [3.996, 5.515, 17.244], [3.996, 6.978, 19.198], [5.997, 8.387, 19.127], [6.009, 9.864, 17.149], [3.996, 5.57, 21.186], [3.996, 6.979, 23.178], [5.994, 8.39, 23.145], [5.991, 9.796, 21.136], [3.996, 5.562, 25.167], [3.996, 6.979, 27.163], [5.994, 8.391, 27.143], [5.994, 9.804, 25.144], [3.996, 5.551, 29.151], [3.996, 7.006, 31.125], [5.992, 8.431, 31.17], [5.994, 9.802, 29.139]]}, "run_times": ["r²SCAN+rVV10 relaxation of a strained layer in VASP, 2 runs (4 to 32 atoms): 49 to 2,249 s each on 16 vCPUs (AMD EPYC, Intel Xeon).", "r²SCAN and HSE06 levels of a strained layer in VASP, 2 runs (4 to 32 atoms): 58 to 3,306 s each on 16 vCPUs (AMD EPYC).", "r²SCAN levels of a strained layer, without and with spin–orbit coupling, in VASP, 2 runs (4 to 32 atoms): 23 to 1,308 s each on 16 vCPUs (AMD EPYC).", "r²SCAN relaxation of the superlattice in VASP (128 atoms): 2,149 s on 60 vCPUs (AMD EPYC)."]}